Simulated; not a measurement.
{"formula": "BaPd2Se4", "space_group": "P2_1/m", "property": "band gap", "method": {"name": "HSE06, without phonons or spin–orbit coupling, but for the values that name the coupling", "program": "dft", "known_error": "In our tests on nine compounds of Pd, Pt or Ir without moments, none an oxide, fluoride or chloride, HSE06 missed the measured gap by 0.3 eV on average, either way."}, "notes": ["Coordinates of k are in the reciprocal axes of the conventional cell."], "values": {"band_gap_eV": 1.12, "gap_type": "indirect", "valence_top_at": "zone-boundary point k = (0.5, 0, 0)", "conduction_bottom_at": "zone-boundary point k = (0.5, 0, −0.5)", "least_direct_gap_eV": 1.24, "least_direct_gap_at": "zone-boundary point k = (0.5, 0, −0.5)", "band_gap_with_spin_orbit_eV": 1.09}, "structure": {"cell": {"a": 6.961, "b": 7.073, "c": 7.579, "beta": 110.27}, "sites": [["Ba", "2e", 0.2805, 0.25, 0.4882], ["Pd", "2a", 0, 0, 0], ["Pd", "2e", 0.5192, 0.25, 0.0143], ["Se", "2e", 0.0443, 0.25, 0.7938], ["Se", "2e", 0.7863, 0.25, 0.4849], ["Se", "4f", 0.3724, 0.0018, 0.1533]], "relaxed_in": "r²SCAN+rVV10", "starting_structure": "a calculated one, made by putting other elements into a structure from the Materials Project or the Crystallography Open Database and relaxing it with the learned potential PET-OMat"}, "ground_state": {"method": "r²SCAN+rVV10", "program": "dft", "energy_above_hull_meV_per_atom": 0, "band_gap_eV": 0.68, "magnetic_order": "none"}, "notes_on_the_results": {"notes": ["The gap with spin–orbit coupling is HSE06's, less the 0.03 eV that the coupling takes from the gap in r²SCAN on this structure."]}, "run_times": {"this_property": ["HSE06 single point with band energies (14 atoms, 40 k-points, bands at 5 k-points): 65 s on 16 vCPUs (AMD EPYC).", "HSE06 single point (14 atoms, 40 k-points): 2.9 min on 16 vCPUs (AMD EPYC).", "r²SCAN single point (14 atoms, 30 k-points): 16 s on 4 vCPUs (AMD EPYC).", "r²SCAN single point (14 atoms, 120 k-points): 14 s on 16 vCPUs (AMD EPYC).", "r²SCAN single point with band energies, 2 runs (14 atoms, 72 k-points): 12 s (bands at 22 k-points) and 22 s (bands at 128 k-points) on 16 vCPUs (AMD EPYC).", "r²SCAN+SOC single point with band energies (14 atoms, 40 k-points, with a search for the band edges over many further k-points): 33 s on 16 vCPUs (AMD EPYC).", "Together these used 87 vCPU-minutes.", "Of these, the runs added for a study of the band edges with spin–orbit coupling (methods run: r²SCAN, r²SCAN+SOC) used 23 vCPU-minutes.", "A calculation may also rest on runs that weren't added for it."]}}